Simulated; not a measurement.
{"formula": "Gd2Zn2SbAsO2", "space_group": "P4mm", "property": "electric field gradients and quadrupole couplings", "method": {"name": "r²SCAN", "program": "dft", "known_error": "In our tests on 74 crystals, none a known magnet or with a U, 83 quadrupole couplings lay typically 10% from the measured ones, but small ones can be far off, and in four salts with nearly degenerate d orbitals Fe's Mössbauer splittings were mostly 1.6 to 3 times too large."}, "notes": ["The gradients are for atoms at rest. Vzz is the tensor's principal value of largest size. A coupling is the size of eQVzz/h, for the isotope's tabulated quadrupole moment Q (Stone, IAEA, INDC(NDS)-0833, 2021). A site's number counts its element's sites in the structure's order.", "Spin–orbit coupling is left out, which can move the gradients at and beside Gd and Sb. In our tests it moved some heavy elements' by next to nothing, and Bi's in Bi₂Se₃ by over half.", "The gradient at Gd1 and Gd2 is less sure than the known error says: in our tests on three metals, Gd's was 0.4 to 1.6 times the measured one.", "The gradients are those of the magnetic state, whose order, uneven filling of the orbitals or slight distortion can give a site a gradient or an asymmetry that the structure's symmetry forbids. Where it makes a site's atoms differ, the largest is given. An NQR line leaves out the hyperfine field of that order, which would split it.", "The remaining notes are on the crystal's structure and ground state.", "With spin–orbit coupling a gap in r²SCAN is usually too narrow, so it needn't be nearer the real one than the gap without.", "r²SCAN can choose the wrong magnetic order, or give one to a crystal that really has none."], "caution": "The crystal's structure or ground state is in some doubt; see the notes after the results.", "values": {"sites": {"Gd1": {"Vzz_1e21_V_per_m2": 17.6, "asymmetry": 0.0, "isotope": "155Gd", "quadrupole_coupling_size_MHz": 541, "highest_NQR_line_MHz": 270}, "Gd2": {"Vzz_1e21_V_per_m2": 16.7, "asymmetry": 0.0, "isotope": "155Gd", "quadrupole_coupling_size_MHz": 514, "highest_NQR_line_MHz": 257}, "Zn": {"Vzz_1e21_V_per_m2": -0.82, "asymmetry": 0.43, "isotope": "67Zn", "quadrupole_coupling_size_MHz": 2.43, "highest_NQR_line_MHz": 0.705}, "Sb": {"Vzz_1e21_V_per_m2": 9.03, "asymmetry": 0.0, "isotope": "121Sb", "quadrupole_coupling_size_MHz": 119, "highest_NQR_line_MHz": 35.6}, "As": {"Vzz_1e21_V_per_m2": 0.03, "asymmetry": 0.0, "Vzz_axis": "along c", "isotope": "75As", "quadrupole_coupling_size_MHz": 0.229, "highest_NQR_line_MHz": 0.115}, "O": {"Vzz_1e21_V_per_m2": -0.25, "asymmetry": 0.33, "isotope": "17O", "quadrupole_coupling_size_MHz": 0.158, "highest_NQR_line_MHz": 0.046}}}, "structure": {"cell": {"a": 4.032, "c": 9.197}, "sites": [["Gd", "1a", 0, 0, 0], ["Gd", "1b", 0.5, 0.5, 0.2382], ["Zn", "2c", 0.5, 0, 0.6411], ["Sb", "1a", 0, 0, 0.4474], ["As", "1b", 0.5, 0.5, 0.8118], ["O", "2c", 0.5, 0, 0.1196]], "relaxed_in": "r²SCAN", "starting_structure": "a calculated one from the Open Quantum Materials Database"}, "ground_state": {"method": "r²SCAN", "program": "dft", "energy_above_hull_meV_per_atom": 7, "magnetic_order": "ferrimagnetic", "kind_of_order_is_decided_in_this_method": false}, "notes_on_the_results": {"notes": ["By Löwdin's projections, As's p orbital along the axis of Vzz holds 1.49 electrons, and the two across it 1.49 each on average. These counts move charge from anions to cations, so they compare only between sites with like neighbours, and to about 0.03 electron. In our tests an imbalance of under 0.2 electron followed the gradient poorly.", "The remaining notes are on the crystal's structure and ground state.", "The magnetic order is undecided, since the lowest states are too close to rank with confidence. Its opposed Gd moments are equal, as in an antiferromagnet, and it counts as ferrimagnetic only because no symmetry relates their sites.", "Without spin–orbit coupling, a narrow gap in r²SCAN of a compound of Sb, Te, Hg or Tl can be too wide as well as too narrow."]}, "run_times": {"this_property": ["r²SCAN single point with electric field gradients (8 atoms, 256 k-points, spin-polarised): 94 s on 4 vCPUs (Intel Xeon).", "r²SCAN single point (8 atoms, 256 k-points, spin-polarised): 1.8 min on 4 vCPUs (Intel Xeon).", "Together these used 13 vCPU-minutes."]}}